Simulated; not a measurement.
{"formula": "InSbTe4", "space_group": "C2/m", "property": "band gap", "method": {"name": "HSE06, without phonons or spin–orbit coupling, but for the values that name the coupling", "program": "dft", "known_error": "In our tests HSE06 closed several narrow gaps, of up to 0.3 eV, and an optical one of 0.75 eV. A zero can also be false where the real crystal has a lower symmetry."}, "notes": ["The calculation keeps the crystal's symmetry, so it could miss a gap that needs orbitals or charges to order, or atoms to pair."], "structure": {"cell": {"a": 13.1, "b": 4.291, "c": 7.417, "beta": 116.43}, "sites": [["In", "2a", 0, 0, 0], ["Sb", "2d", 0, 0.5, 0.5], ["Te", "4i", 0.1544, 0, 0.469], ["Te", "4i", 0.3588, 0, 0.0427]], "relaxed_in": "r²SCAN+rVV10", "starting_structure": "a calculated one from the Alexandria database"}, "values": {"band_gap_eV": 0.0, "band_gap_with_spin_orbit_eV": 0.0}, "ground_state": {"method": "r²SCAN+rVV10", "program": "dft", "energy_above_hull_meV_per_atom": 89, "band_gap_eV": 0.0, "band_gap_with_spin_orbit_eV": 0.0, "magnetic_order": "none"}, "notes_on_the_results": {"notes": ["When HSE06 is made self-consistent with spin–orbit coupling, there is still no gap."]}, "run_times": {"this_property": ["HSE06 single point with band energies (6 atoms, 80 k-points, bands at 7 k-points): 73 s on 16 vCPUs (AMD EPYC).", "r²SCAN+SOC single point with band energies (6 atoms, 200 k-points, with a search for the band edges over many further k-points): 3.6 min on 16 vCPUs (AMD EPYC).", "HSE06+SOC single point with band energies (6 atoms, 80 k-points, bands at 2 k-points): 27 min on 16 vCPUs (AMD EPYC).", "r²SCAN single point, 2 runs (6 atoms): 8 s (60 k-points) and 30 s (525 k-points) on 4 vCPUs (AMD EPYC).", "r²SCAN single point with band energies (6 atoms, 270 k-points, bands at 362 k-points): 12 s on 16 vCPUs (AMD EPYC).", "Together these used 8.4 vCPU-hours."]}}